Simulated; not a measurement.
{"material": "amorphous SiO₂/largely crystalline HfO₂ with an oxide layer of 50% Ge and 50% Ti", "family": "dipole layers between amorphous silica and largely crystalline hafnia", "design": {"dopant": "Ge", "codopant": "Ti", "share": 50}, "added_cations_1e14_per_cm2": {"Ge": 3.63, "Ti": 3.63}, "method": "Learned potentials made this structure. NEP89 quenched the two films, and PET-MAD relaxed them, and then, with every mass set to 25 u, melted the middle of the stack at 5000 K, held it at 3200 K for 4.5 ps, cooled it to 1400 K in 9 ps and then to 100 K, and relaxed it. r²SCAN at 500 eV (PAW, Γ point, dipole correction) then relaxed it for up to 12 steps, towards 0.12 eV/Å. Atoms tagged 0 stayed where the potentials put them, and those tagged 2 moved as one body. The undoped stacks' and crystalline oxides' values were calculated beforehand in the DFT code, with the same PAW files. A threshold shift is the vacuum step of a blank, which is the same stack with a layer of HfO₂, less this stack's.", "check_against_measurements": "This method missed its check: for six elements, differences between mean shifts were 0.32 V off, where 0.25 was allowed and predicting no change gives 0.44. That supports a large change's direction, and not its size. The other quantities are unchecked. No measured shift was compared for Ge. Measured with Ti alone, in other stacks: about +0.25 V for 1 nm of its oxide (Maeng et al., Applied Physics Letters 96, 082905, 2010).", "limits": "There is no silicon channel, gate metal or fixed charge, and the layer was put at the interface by hand. The potentials have no explicit long-range electrostatics. PET-MAD's energies favour large dipoles more than r²SCAN's do, so it probably exaggerates differences between layers. The slab's free faces can set its gap. The melt's height is fixed by an assumed volume for each oxide, which the added thickness mostly repeats.", "note": "This is one small glass. Its step scatters from glass to glass by 0.6 to 1.2 V, depending on the layer, so only the mean of many is a prediction. A state's shares are as the DFT code divides it among the atoms, and another division would give other shares.", "zero_of_the_shifts": "The blank only adds HfO₂ to HfO₂, which should shift nothing, yet its vacuum step lies 0.26 ± 0.05 V from that of the stack with no layer, for an unknown cause. So the zero of these shifts is unsure by about that much, and those from the blank were mostly more negative than the measured ones. This layer's mean shift is negative from the blank and positive from the stack with no layer, so the calculation doesn't show which way it moves a threshold.", "threshold_shift_of_all_cells_V": {"mean": -0.12, "standard_error": 0.07, "cells": 124, "mean_from_the_stack_with_no_layer": 0.134}, "r2SCAN": {"vacuum_step_hafnia_less_silica_eV": -2.022, "slab_gap_eV": 3.099, "highest_filled_state_shares": {"Si": 0.03, "O": 0.95, "Hf": 0.0, "Ge": 0.01, "Ti": 0.01}, "lowest_empty_state_shares": {"Si": 0.0, "O": 0.26, "Hf": 0.02, "Ge": 0.02, "Ti": 0.7}, "threshold_shift_V": 0.228, "largest_force_left_eV_per_angstrom": 0.078, "dopants": {"Ge": {"effective_coordination_number": 3.94, "oxygen_bond_angstrom": 1.748, "share_of_its_oxygens_on_Si": 0.07, "share_of_its_oxygens_on_Hf": 0.5}, "Ti": {"effective_coordination_number": 4.06, "oxygen_bond_angstrom": 1.848, "share_of_its_oxygens_on_Si": 0.24, "share_of_its_oxygens_on_Hf": 0.53}}, "Si_O_Si_bridges": 46, "oxygens_on_one_Si": 4, "O_O_bonds": 0}, "structure_from_the_learned_potentials": {"cell_angstrom": [10.5, 10.5, 29.0], "elements": "Si O O Si O O Si O O O O O O O O O O O Si Si O Si O O O O Si Si O O Si O O Si Si O Si O Si Si O O O O Si Si O O O O O O O Si Si O O O Si Si Si O O Si O O O Si O O O Si O O O O Hf O O O O Hf O O O O Hf O O O O O O Hf O Hf O O Hf O O O O Hf Hf Hf Hf Hf O Hf Hf Hf Hf O Hf Hf Hf O Hf O O O O Hf O Hf O O O O O O O O O O Hf O O Hf O Hf O O Ge O O Ti O O O O Ti Ge O O O O Ti O Ti O O O Ge O O Ge", "tags": "001001101000110110010000100110111011001001111000011011011100100101110101111211211112112222121222212212221121211121221122111221112212122211222112111111111111111111111111", "positions_angstrom": [[9.808, 4.388, 6.035], [6.827, 3.411, 7.829], [9.467, 7.01, 12.283], [0.954, 9.727, 6.483], [6.502, 7.398, 5.487], [4.961, 6.768, 9.857], [2.996, 4.512, 9.244], [2.878, 5.903, 8.391], [8.648, 7.548, 9.815], [0.759, 0.532, 5.497], [5.803, 4.938, 6.039], [9.678, 7.114, 7.491], [5.578, 5.773, 12.168], [4.671, 10.068, 10.364], [9.866, 4.404, 7.65], [2.973, 8.305, 9.229], [5.757, 3.28, 12.727], [4.779, 7.23, 7.324], [6.358, 0.833, 6.471], [8.673, 0.071, 11.019], [8.28, 4.0, 5.641], [10.03, 7.358, 5.927], [0.396, 3.266, 5.542], [7.738, 0.859, 7.369], [6.259, 4.244, 10.221], [0.888, 8.255, 5.801], [6.811, 3.658, 6.233], [9.907, 7.013, 10.746], [2.268, 9.872, 11.224], [4.859, 0.7, 7.187], [10.461, 4.27, 9.162], [3.21, 7.342, 11.695], [4.818, 1.805, 14.333], [3.263, 0.778, 7.621], [5.797, 3.237, 9.063], [3.41, 4.879, 10.8], [3.914, 7.117, 8.667], [10.159, 9.804, 7.505], [6.015, 0.394, 10.625], [6.037, 6.415, 6.682], [4.265, 3.652, 8.648], [10.375, 2.847, 12.569], [5.936, 1.75, 9.716], [1.541, 3.822, 9.147], [4.295, 6.201, 11.228], [0.844, 1.93, 6.348], [7.196, 6.24, 7.841], [6.655, 10.052, 5.49], [10.175, 5.834, 5.361], [3.621, 1.647, 11.724], [10.329, 5.607, 10.054], [2.39, 1.992, 6.91], [0.754, 7.906, 10.601], [3.323, 0.433, 10.637], [7.415, 8.677, 5.884], [8.364, 1.574, 11.613], [9.602, 3.205, 10.035], [2.981, 1.054, 9.197], [9.21, 0.554, 8.016], [8.287, 7.394, 8.259], [4.901, 1.83, 12.711], [6.299, 2.237, 5.626], [8.869, 8.301, 5.24], [2.286, 8.317, 10.719], [10.222, 1.77, 7.547], [9.007, 9.746, 14.924], [7.269, 9.966, 10.42], [6.481, 4.455, 11.785], [7.6, 8.695, 7.526], [9.414, 0.369, 9.609], [2.43, 9.941, 7.151], [9.117, 2.998, 11.565], [4.813, 3.151, 18.763], [4.326, 8.218, 14.869], [9.714, 5.123, 16.33], [6.182, 9.016, 23.749], [6.13, 4.516, 17.907], [2.784, 7.906, 19.896], [2.684, 9.018, 23.751], [1.178, 0.536, 17.804], [3.825, 8.265, 17.395], [4.41, 9.795, 16.032], [8.363, 8.774, 19.08], [4.428, 6.613, 21.747], [3.823, 4.897, 14.866], [1.093, 5.226, 18.231], [4.427, 2.615, 23.323], [9.68, 6.577, 23.708], [0.93, 9.337, 21.938], [2.68, 3.763, 23.76], [2.65, 0.209, 15.55], [6.178, 1.322, 23.694], [4.088, 5.575, 17.962], [2.681, 10.452, 22.218], [0.922, 1.367, 21.738], [6.182, 10.453, 22.221], [4.426, 1.362, 21.737], [9.684, 0.298, 20.102], [9.682, 10.457, 22.224], [9.682, 9.02, 23.756], [9.621, 5.776, 19.959], [4.431, 9.335, 21.932], [7.931, 1.366, 21.742], [4.432, 7.869, 23.328], [0.832, 1.424, 19.652], [7.663, 7.036, 19.652], [0.928, 2.615, 23.328], [7.872, 6.259, 15.633], [6.175, 3.764, 23.751], [1.057, 6.682, 19.616], [9.483, 4.531, 18.246], [2.76, 4.07, 18.54], [7.933, 7.869, 23.328], [5.538, 3.335, 16.196], [6.178, 5.203, 22.227], [2.679, 5.204, 22.233], [4.432, 6.802, 19.644], [5.931, 7.999, 19.637], [0.931, 7.871, 23.333], [9.678, 1.324, 23.698], [6.14, 5.425, 19.91], [2.617, 0.067, 20.085], [0.758, 8.215, 18.451], [9.68, 5.207, 22.234], [7.934, 6.615, 21.746], [2.421, 9.308, 18.468], [6.248, 0.383, 19.947], [9.79, 7.205, 14.986], [7.931, 4.089, 21.941], [7.934, 9.338, 21.935], [2.73, 5.364, 20.159], [2.681, 6.576, 23.704], [0.268, 2.102, 15.418], [2.676, 1.322, 23.689], [0.93, 4.09, 21.946], [6.184, 6.573, 23.698], [3.99, 6.653, 15.955], [4.028, 0.263, 17.913], [4.426, 4.086, 21.936], [7.928, 2.617, 23.328], [9.678, 3.766, 23.76], [4.436, 1.332, 19.534], [2.59, 2.518, 19.731], [0.926, 6.618, 21.75], [1.601, 1.356, 16.293], [7.918, 6.112, 17.885], [6.307, 10.12, 15.952], [8.033, 10.497, 19.229], [5.97, 6.077, 16.36], [9.201, 9.615, 12.17], [7.518, 4.571, 14.685], [7.446, 7.588, 14.201], [6.614, 3.039, 14.749], [0.745, 3.138, 14.023], [8.067, 4.194, 12.024], [8.296, 0.557, 17.552], [1.959, 6.612, 15.985], [7.809, 1.795, 15.041], [8.96, 8.325, 13.598], [7.788, 3.518, 18.083], [3.706, 3.218, 15.213], [5.956, 0.736, 12.227], [2.584, 2.873, 16.748], [2.433, 2.697, 13.996], [7.937, 0.214, 15.845], [10.473, 2.942, 18.886], [0.733, 4.87, 14.103], [0.484, 5.99, 15.409]]}, "structure_after_r2SCAN": {"cell_angstrom": [10.5, 10.5, 29.0], "elements": "Si O O Si O O Si O O O O O O O O O O O Si Si O Si O O O O Si Si O O Si O O Si Si O Si O Si Si O O O O Si Si O O O O O O O Si Si O O O Si Si Si O O Si O O O Si O O O Si O O O O Hf O O O O Hf O O O O Hf O O O O O O Hf O Hf O O Hf O O O O Hf Hf Hf Hf Hf O Hf Hf Hf Hf O Hf Hf Hf O Hf O O O O Hf O Hf O O O O O O O O O O Hf O O Hf O Hf O O Ge O O Ti O O O O Ti Ge O O O O Ti O Ti O O O Ge O O Ge", "tags": "001001101000110110010000100110111011001001111000011011011100100101110101111211211112112222121222212212221121211121221122111221112212122211222112111111111111111111111111", "positions_angstrom": [[9.808, 4.388, 6.035], [6.827, 3.411, 7.829], [9.346, 7.101, 12.286], [0.954, 9.727, 6.483], [6.502, 7.398, 5.487], [4.946, 6.778, 9.865], [2.985, 4.511, 9.241], [2.878, 5.903, 8.391], [8.628, 7.575, 9.811], [0.759, 0.532, 5.497], [5.803, 4.938, 6.039], [9.678, 7.114, 7.491], [5.537, 5.812, 12.174], [4.636, 10.091, 10.411], [9.866, 4.404, 7.65], [2.955, 8.297, 9.234], [5.638, 3.333, 12.692], [4.779, 7.23, 7.324], [6.358, 0.833, 6.471], [8.633, 0.142, 11.009], [8.28, 4.0, 5.641], [10.03, 7.358, 5.927], [0.396, 3.266, 5.542], [7.738, 0.859, 7.369], [6.237, 4.276, 10.212], [0.888, 8.255, 5.801], [6.811, 3.658, 6.233], [9.856, 7.031, 10.769], [2.215, 9.873, 11.213], [4.859, 0.7, 7.187], [10.428, 4.294, 9.165], [3.179, 7.358, 11.702], [4.605, 1.939, 14.329], [3.263, 0.778, 7.621], [5.794, 3.247, 9.063], [3.397, 4.891, 10.797], [3.914, 7.117, 8.667], [10.159, 9.804, 7.505], [5.965, 0.435, 10.687], [6.037, 6.415, 6.682], [4.265, 3.652, 8.648], [10.354, 2.942, 12.381], [5.91, 1.772, 9.747], [1.511, 3.845, 9.177], [4.259, 6.225, 11.229], [0.844, 1.93, 6.348], [7.196, 6.24, 7.841], [6.655, 10.052, 5.49], [10.175, 5.834, 5.361], [3.526, 1.67, 11.709], [10.265, 5.604, 10.102], [2.39, 1.992, 6.91], [0.725, 7.886, 10.629], [3.268, 0.437, 10.635], [7.415, 8.677, 5.884], [8.274, 1.637, 11.583], [9.478, 3.234, 9.945], [2.965, 1.054, 9.19], [9.21, 0.554, 8.016], [8.287, 7.394, 8.259], [4.777, 1.887, 12.714], [6.299, 2.237, 5.626], [8.869, 8.301, 5.24], [2.252, 8.317, 10.716], [10.222, 1.77, 7.547], [8.756, 9.935, 14.866], [7.22, 10.0, 10.5], [6.424, 4.497, 11.777], [7.6, 8.695, 7.526], [9.379, 0.389, 9.607], [2.43, 9.941, 7.151], [9.024, 3.056, 11.479], [4.438, 3.496, 18.651], [4.046, 8.5, 14.745], [9.397, 5.293, 16.172], [5.799, 9.422, 23.602], [5.768, 4.807, 17.807], [2.425, 8.283, 19.74], [2.301, 9.425, 23.604], [0.84, 0.87, 17.672], [3.506, 8.561, 17.259], [4.139, 10.08, 15.9], [8.073, 9.114, 19.05], [4.046, 7.019, 21.6], [3.592, 5.135, 14.756], [0.726, 5.638, 18.082], [4.044, 3.021, 23.176], [9.297, 6.983, 23.561], [0.548, 9.744, 21.791], [2.297, 4.17, 23.614], [2.321, 0.416, 15.469], [5.795, 1.728, 23.547], [3.736, 5.888, 17.821], [2.298, 10.859, 22.071], [0.54, 1.774, 21.591], [5.8, 10.86, 22.074], [4.043, 1.769, 21.591], [9.315, 0.707, 19.971], [9.299, 10.863, 22.077], [9.299, 9.427, 23.609], [9.258, 6.129, 19.838], [4.048, 9.742, 21.785], [7.548, 1.772, 21.595], [4.049, 8.275, 23.181], [0.488, 1.77, 19.503], [7.314, 7.379, 19.489], [0.545, 3.021, 23.181], [7.574, 6.487, 15.495], [5.792, 4.17, 23.604], [0.686, 7.08, 19.465], [9.145, 4.873, 18.124], [2.36, 4.428, 18.414], [7.55, 8.276, 23.182], [5.264, 3.551, 16.129], [5.796, 5.61, 22.08], [2.296, 5.611, 22.087], [4.069, 7.174, 19.469], [5.582, 8.345, 19.41], [0.548, 8.278, 23.186], [9.296, 1.731, 23.552], [5.769, 5.795, 19.77], [2.247, 0.428, 19.927], [0.418, 8.581, 18.265], [9.298, 5.613, 22.088], [7.551, 7.022, 21.599], [2.089, 9.657, 18.288], [5.872, 0.738, 19.826], [9.553, 7.434, 14.954], [7.548, 4.496, 21.794], [7.552, 9.744, 21.789], [2.355, 5.741, 20.008], [2.298, 6.982, 23.557], [0.005, 2.352, 15.257], [2.294, 1.728, 23.542], [0.547, 4.497, 21.799], [5.801, 6.98, 23.552], [3.697, 6.927, 15.818], [3.719, 0.588, 17.772], [4.043, 4.493, 21.789], [7.546, 3.024, 23.181], [9.295, 4.172, 23.613], [4.059, 1.676, 19.395], [2.235, 2.879, 19.605], [0.544, 7.024, 21.603], [1.322, 1.637, 16.162], [7.648, 6.481, 17.719], [6.061, 10.301, 15.896], [7.671, 10.836, 19.142], [5.666, 6.313, 16.236], [9.247, 9.736, 12.151], [7.214, 4.789, 14.568], [7.226, 7.796, 14.045], [6.376, 3.229, 14.707], [0.567, 3.344, 13.88], [8.003, 4.23, 12.027], [7.99, 0.838, 17.461], [1.69, 6.786, 15.828], [7.584, 1.995, 14.977], [8.8, 8.491, 13.529], [7.443, 3.865, 18.061], [3.476, 3.467, 15.139], [5.861, 0.794, 12.29], [2.277, 3.171, 16.627], [2.25, 2.897, 13.904], [7.683, 0.405, 15.766], [10.219, 3.315, 18.694], [0.457, 5.068, 13.959], [0.202, 6.16, 15.29]]}, "run_times": ["melt and quench of 2 cells with the learned potential PET-MAD, 64 runs (168 atoms): 2,103 to 5,665 s each on 4 vCPUs (AMD EPYC, Intel Xeon).", "r²SCAN relaxation, 126 runs (168 atoms): 106 to 608 s each on 16 vCPUs (AMD EPYC, Intel Xeon).", "HSE06 single point, 4 runs (168 atoms): 455 to 755 s each on 16 vCPUs (AMD EPYC)."]}